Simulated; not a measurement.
{"formula": "Ti2Ge", "space_group": "P-62m", "property": "surface energy and work function", "of": {"face": "(1 1 -2 1)", "terminations": ["TiGe, with Ti at 0.46 Å beneath it as cut", "2 Ge, with 2 Ti at 0.24 Å beneath it as cut"]}, "method": {"name": "r²SCAN on a slab", "program": "dft", "known_error": "In our r²SCAN tests, work functions were 0.2 eV too low on average and up to 0.7 (37 faces of 16 crystals), and five elements' mean surface energies within 21% of measurement; compounds' are untested."}, "notes": ["The surface stress is rough: in our test on one face of a metal, it went from 0.8 to 1.9 N/m with the mesh and the thickness.", "The cut breaks 20.3 Ti–Ge (2.51 to 2.79 Å) and 18.6 Ti–Ti (2.93 to 3.11 Å) bonds per nm², for the two new faces together.", "The slab's two sides differ, so its energy and stress are their means, and any pair of numbers is in the order of the terminations.", "The slab is bare and stoichiometric. A learned potential (PET-OMat) chose its cut and starting positions, from which r²SCAN relaxed it, with its middle held. A reconstruction may have been missed, and no other thickness was tried."], "values": {"mean_surface_energy_J_per_m2": 1.96, "work_function_eV": [3.89, 4.44], "mean_tensile_surface_stress_averaged_over_directions_N_per_m": 2.0, "outer_atoms_move_out_from_slab_middle_A": [{"Ge": 0.26, "Ti": -0.1}, {"Ge": 0.02}]}, "structure": {"cell": {"a": 6.928, "c": 3.517}, "sites": [["Ti", "3f", 0.4032, 0, 0], ["Ti", "3g", 0.7411, 0, 0.5], ["Ge", "1a", 0, 0, 0], ["Ge", "2d", "1/3", "2/3", 0.5]], "relaxed_in": "r²SCAN", "starting_structure": "a calculated one from the Alexandria database", "slab": {"atoms": 45, "thickness_A": 12.3, "surface_cell": {"a": 7.77, "b": 7.77, "gamma": 101.1}}}, "ground_state": {"method": "r²SCAN", "program": "dft", "energy_above_hull_meV_per_atom": 0, "magnetic_order": "none"}, "run_times": {"this_property": ["The learned potential PET-OMat, first guess at the structure, which DFT may not use (9 atoms): 9 s on 4 vCPUs (Intel Xeon).", "The learned potential PET-OMat, screening and relaxations of candidate slabs, 3 runs (at most 112 atoms): from 31 s (1 face) to 2.5 min (10 faces) on 16 vCPUs, summing to 4.3 min.", "r²SCAN relaxation in a fixed cell (45 atoms, 25 k-points, cell with vacuum, 5 steps): 70 s on 16 vCPUs (AMD EPYC).", "r²SCAN single point, 3 runs: from 19 s (9 atoms, 1,216 k-points) to 8.6 min (45 atoms, 49 k-points, cell with vacuum) on 4 vCPUs, summing to 10 min.", "r²SCAN relaxation in a fixed cell, 2 runs (27 atoms, cell with vacuum, 5 steps): 23 s (36 k-points) and 49 s (66 k-points) on 16 vCPUs (AMD EPYC).", "r²SCAN single point, 2 runs (27 atoms, cell with vacuum): 20 s (64 k-points) and 45 s (128 k-points) on 16 vCPUs (AMD EPYC).", "r²SCAN single point (9 atoms, 1,408 k-points): 70 s on 4 vCPUs (AMD EPYC).", "Together these used 2.8 vCPU-hours.", "These runs were for 3 cuts of its faces together."]}}